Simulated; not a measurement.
{"formula": "Ti6CO2", "space_group": "P-31m", "property": "shifts of the vibrations at Γ with pressure", "method": {"name": "harmonic modes at Γ, from force constants by perturbation theory in r²SCAN, in cells with 2% less and more volume, with the shape and atoms relaxed", "program": "The DFT code, with our own scripts for the modes and their slopes", "known_error": "In our only test on a metal, Sb, the slope was nearly twice the measured one, while in 14 insulators without moments, half of 62 measured slopes, all under 10 cm⁻¹ per GPa, were met within 0.4."}, "notes": ["A Grüneisen parameter is −d ln ν/d ln V, and a slope is that times the frequency over the bulk modulus, both at zero pressure and 0 K.", "In our tests on 20 non-magnetic metals in r²SCAN, 1.5 times the k-points along each axis changed the highest line's Grüneisen parameter by 3% or less in 18, and by 10 and 14% in the other two.", "In our tests, two codes' Grüneisen parameters differed by up to 0.15 for lines above 170 cm⁻¹, and mostly by up to 0.4 for those from 90 to 150, and none under 90 was compared.", "The k-points can move a metal's low modes far: in our tests a denser mesh raised one by half in one metal, and made a large imaginary one real in another."], "caution": "Some of these results are doubtful; see the notes after them.", "values": {"highest_mode_slope_cm-1_per_GPa": 5.0, "highest_mode_gruneisen_parameter": 1.53, "least_gruneisen_parameter_of_modes_from_50_cm-1": 0.72, "modes": [{"frequency_cm-1": 172, "symmetry": "Eg", "allowed_in": "Raman", "gruneisen_parameter": 1.0, "slope_cm-1_per_GPa": 0.9, "kinetic_energy_and_motion": "Ti 95%"}, {"frequency_cm-1": 185, "symmetry": "Eu", "allowed_in": "infrared", "gruneisen_parameter": 1.91, "slope_cm-1_per_GPa": 1.8, "kinetic_energy_and_motion": "Ti 91%"}, {"frequency_cm-1": 200, "symmetry": "Eg", "allowed_in": "Raman", "gruneisen_parameter": 2.18, "slope_cm-1_per_GPa": 2.2, "kinetic_energy_and_motion": "Ti 97%"}, {"frequency_cm-1": 225, "symmetry": "Eu", "allowed_in": "infrared", "gruneisen_parameter": 1.34, "slope_cm-1_per_GPa": 1.5, "kinetic_energy_and_motion": "Ti 94%"}, {"frequency_cm-1": 248, "symmetry": "Eg", "allowed_in": "Raman", "gruneisen_parameter": 2.07, "slope_cm-1_per_GPa": 2.6, "kinetic_energy_and_motion": "Ti 98%"}, {"frequency_cm-1": 250, "symmetry": "A1g", "allowed_in": "Raman", "gruneisen_parameter": 2.21, "slope_cm-1_per_GPa": 2.8, "kinetic_energy_and_motion": "Ti 100%"}, {"frequency_cm-1": 276, "symmetry": "A2u", "allowed_in": "infrared", "gruneisen_parameter": 0.72, "slope_cm-1_per_GPa": 1.0, "kinetic_energy_and_motion": "Ti 95%"}, {"frequency_cm-1": 284, "symmetry": "A2g", "allowed_in": "neither Raman nor infrared", "gruneisen_parameter": 0.89, "slope_cm-1_per_GPa": 1.3, "kinetic_energy_and_motion": "Ti 93%"}, {"frequency_cm-1": 350, "symmetry": "A1u", "allowed_in": "neither Raman nor infrared", "gruneisen_parameter": 1.45, "slope_cm-1_per_GPa": 2.6, "kinetic_energy_and_motion": "Ti 100%"}, {"frequency_cm-1": 375, "symmetry": "A1g", "allowed_in": "Raman", "gruneisen_parameter": 1.44, "slope_cm-1_per_GPa": 2.8, "kinetic_energy_and_motion": "Ti 100%"}, {"frequency_cm-1": 443, "symmetry": "A2u", "allowed_in": "infrared", "gruneisen_parameter": 2.24, "slope_cm-1_per_GPa": 5.1, "kinetic_energy_and_motion": "O 89%; stretches Ti–O"}, {"frequency_cm-1": 458, "symmetry": "A2g", "allowed_in": "neither Raman nor infrared", "gruneisen_parameter": 2.23, "slope_cm-1_per_GPa": 5.2, "kinetic_energy_and_motion": "O 93%; stretches Ti–O"}, {"frequency_cm-1": 474, "symmetry": "Eu", "allowed_in": "infrared", "gruneisen_parameter": 2.21, "slope_cm-1_per_GPa": 5.3, "kinetic_energy_and_motion": "O 84%, Ti 16%; stretches Ti–O"}, {"frequency_cm-1": 476, "symmetry": "Eg", "allowed_in": "Raman", "gruneisen_parameter": 2.26, "slope_cm-1_per_GPa": 5.5, "kinetic_energy_and_motion": "O 90%; stretches Ti–O"}, {"frequency_cm-1": 587, "symmetry": "A2u", "allowed_in": "infrared", "gruneisen_parameter": 1.42, "slope_cm-1_per_GPa": 4.2, "kinetic_energy_and_motion": "C 93%; stretches Ti–C"}, {"frequency_cm-1": 636, "symmetry": "Eu", "allowed_in": "infrared", "gruneisen_parameter": 1.53, "slope_cm-1_per_GPa": 5.0, "kinetic_energy_and_motion": "C 87%; stretches Ti–C"}], "bulk_modulus_GPa": 196, "percent_change_of_axes_for_1_percent_of_volume": {"a": 0.33, "c": 0.34}}, "structure": {"cell": {"a": 5.185, "c": 4.782}, "sites": [["Ti", "6k", 0.3338, 0, 0.2456], ["C", "1a", 0, 0, 0], ["O", "2d", "1/3", "2/3", 0.5]], "relaxed_in": "r²SCAN", "starting_structure": "a calculated one, made by putting other elements into a structure from the Materials Project or the Crystallography Open Database and relaxing it with the learned potential PET-OMat"}, "ground_state": {"method": "r²SCAN", "program": "dft", "energy_above_hull_meV_per_atom": 53, "magnetic_order": "none"}, "notes_on_the_results": {"notes": ["If it's really a metal, free electrons largely hide the infrared lines.", "A separate calculation of its harmonic spectrum, by frozen waves, found no imaginary mode at its own wavevectors.", "The remaining notes are on the crystal's structure and ground state.", "Another structure of this formula, one from Alexandria in space group Pnnm, lies 23 meV per atom below the crystal."]}, "run_times": {"this_property": ["r²SCAN relaxation in a fixed cell, 5 runs (9 atoms, 1,100 k-points): from 5 s to 10 s (both of those: 1 step) on 16 vCPUs (Intel Xeon), summing to 41 s.", "r²SCAN DFPT Γ-point phonons with their ground state, 3 runs (9 atoms, 1,100 k-points): 12 to 15 min each on 16 vCPUs (Intel Xeon), summing to 40 min.", "Together these used 11 vCPU-hours."]}}